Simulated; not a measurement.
{"formula": "C14H10ClNO2", "space_group": "Cc", "property": "relaxed structure and formation energy", "method": {"name": "r²SCAN+rVV10", "program": "dft", "known_error": "On molecular and organic crystals with hydrogen in our tests, none with a Hubbard U, it put 14 formation energies 0.1 eV per atom below their measured enthalpies, and made volumes 5% too small, on average. Its competing phases and elements may have used any of our builds. Put on one zero, their energies agreed within 0.13 meV per atom in nine of ten, but about one magnetic run in fifty ended in another state."}, "notes": ["The hull is built from a list of measured and predicted phases of these elements, in the same method. Most of those were relaxed by a learned potential and then loosely by DFT, which in a few left the potential's cell as it was.", "The formation energy leaves out zero-point energy, which matters with so much hydrogen, and in our tests those of compounds rich in N–H bonds lay 0.06 to 0.19 eV per atom below their measured enthalpies.", "The cohesive energy is relative to free atoms, and not to free molecules.", "An organic compound can lie far above the hull and still keep, since its bonds change only over high barriers.", "The groups are judged by their atoms' distances, and leave out bonds to metals.", "A label such as C1 counts that element's sites, in the structure's order.", "The formation energy is relative to graphite, H₂ molecules, O₂ molecules, N₂ molecules and Cl₂ molecules.", "Our list of phases has no other structure of this formula, so none was compared.", "In a crystal of molecules, the gap in r²SCAN+rVV10 was typically 35 to 45% narrower than by G₀W₀ in our tests."], "structure": {"cell": {"a": 9.196, "b": 22.245, "c": 6.911, "beta": 124.13}, "sites": [["C", "4a", 0, 0.0019, 0], ["C", "4a", 0.0026, 0.0641, 0.9892], ["C", "4a", 0.1443, 0.2727, 0.0394], ["C", "4a", 0.151, 0.324, 0.7398], ["C", "4a", 0.172, 0.0212, 0.5693], ["C", "4a", 0.1786, 0.084, 0.0475], ["C", "4a", 0.2011, 0.4961, 0.3734], ["C", "4a", 0.2033, 0.4334, 0.3626], ["C", "4a", 0.2238, 0.2822, 0.9204], ["C", "4a", 0.3505, 0.4705, 0.9433], ["C", "4a", 0.3547, 0.4023, 0.4217], ["C", "4a", 0.4205, 0.1523, 0.2981], ["C", "4a", 0.4963, 0.1949, 0.4795], ["C", "4a", 0.502, 0.1435, 0.1794], ["H", "4a", 0.0807, 0.4815, 0.8252], ["H", "4a", 0.0836, 0.4089, 0.3055], ["H", "4a", 0.1729, 0.1025, 0.8967], ["H", "4a", 0.1947, 0.24, 0.1783], ["H", "4a", 0.2109, 0.3318, 0.6446], ["H", "4a", 0.2496, 0.1163, 0.3692], ["H", "4a", 0.3412, 0.2573, 0.9701], ["H", "4a", 0.3504, 0.4219, 0.9508], ["H", "4a", 0.3553, 0.3536, 0.4111], ["H", "4a", 0.4486, 0.1108, 0.0391], ["O", "4a", 0.2239, 0.0728, 0.6009], ["O", "4a", 0.2748, 0.0255, 0.0942], ["N", "4a", 0.2672, 0.1233, 0.2383], ["Cl", "4a", 0.399, 0.2085, 0.6307]], "relaxed_in": "r²SCAN+rVV10", "before_relaxation": {"source": "a measured one from the Crystallography Open Database", "space_group": "Cc", "cell": {"a": 9.249, "b": 22.791, "c": 7.111, "beta": 123.82}, "sites": [["C", "4a", 0, 0.0038, 0], ["C", "4a", 0.0026, 0.0641, 0.989], ["C", "4a", 0.1298, 0.2739, 0.0227], ["C", "4a", 0.1422, 0.323, 0.7369], ["C", "4a", 0.1723, 0.0187, 0.5698], ["C", "4a", 0.1787, 0.0838, 0.0494], ["C", "4a", 0.2047, 0.4943, 0.3751], ["C", "4a", 0.2068, 0.4338, 0.3636], ["C", "4a", 0.2096, 0.2824, 0.9096], ["C", "4a", 0.3521, 0.4735, 0.9437], ["C", "4a", 0.3557, 0.4033, 0.4212], ["C", "4a", 0.4144, 0.152, 0.292], ["C", "4a", 0.486, 0.1937, 0.4658], ["C", "4a", 0.4967, 0.1445, 0.1791], ["H", "4a", 0.1028, 0.4866, 0.836], ["H", "4a", 0.1055, 0.4129, 0.316], ["H", "4a", 0.1667, 0.1023, 0.917], ["H", "4a", 0.1735, 0.2462, 0.1379], ["H", "4a", 0.1949, 0.3285, 0.6587], ["H", "4a", 0.2503, 0.1171, 0.3398], ["H", "4a", 0.3082, 0.261, 0.9493], ["H", "4a", 0.3519, 0.4328, 0.9519], ["H", "4a", 0.3565, 0.3626, 0.4144], ["H", "4a", 0.4531, 0.1172, 0.0627], ["O", "4a", 0.2235, 0.0686, 0.6005], ["O", "4a", 0.2746, 0.0271, 0.0976], ["N", "4a", 0.2635, 0.1225, 0.233], ["Cl", "4a", 0.3865, 0.2057, 0.6107]]}}, "values": {"formation_energy_eV_per_atom": -0.149, "energy_above_hull_meV_per_atom": 254, "cohesive_energy_eV_per_atom": 5.26, "band_gap_eV": 3.01, "gap_is_direct": false, "least_direct_gap_eV": 3.04, "density_g_per_cm3": 1.47, "volume_Å3_per_atom": 10.45, "magnetic_order": "none", "covalent_groups_of_non_metals_per_formula_unit": {"C14H10ClNO2": 1}, "dimensions_of_bonding": 0, "is_polar": true, "nearest_neighbours_Å": {"H–N": 1.02, "C–H": 1.08, "C–O": 1.22, "C–C": 1.38, "C–N": 1.39, "C–Cl": 1.74}, "neighbours": {"C1 and C2": "3 C at 1.38 to 1.50 Å", "C3, C4, C7, C8, C9, C10, C11 and C14": "1 H at 1.08 to 1.09 Å and 2 C at 1.38 to 1.40 Å (C–C–C 117 to 122°)", "C5": "2 O at 1.22 and 1.35 Å and 1 C at 1.46 Å", "C6": "1 H at 1.09 Å, 1 N at 1.40 Å, 1 C at 1.50 Å and 1 O at 1.50 Å", "C12": "1 N at 1.39 Å and 2 C at 1.40 Å", "C13": "2 C at 1.38 and 1.40 Å (122° apart) and 1 Cl at 1.74 Å", "H1, H2, H3, H4, H5, H7, H8, H9 and H10": "1 C at 1.08 to 1.09 Å", "H6": "1 N at 1.02 Å, facing 1 O at 1.99 Å (N–H···O 160°)", "O1": "1 C at 1.22 Å", "O2": "2 C at 1.35 and 1.50 Å (111° apart)", "N": "1 H at 1.02 Å and 2 C at 1.39 and 1.40 Å (C–N–C 122°)", "Cl": "1 C at 1.74 Å"}, "lowest_mixture_of_other_formulas": [{"formula": "C", "share_of_atoms": 0.482}, {"formula": "H2O", "space_group": "R-3", "share_of_atoms": 0.214, "formation_energy_eV_per_atom": -1.067, "structure_is_from": "the Materials Project"}, {"formula": "NH4Cl", "space_group": "P-43m", "share_of_atoms": 0.214, "formation_energy_eV_per_atom": -0.706, "structure_is_from": "the Materials Project"}, {"formula": "CH4", "space_group": "I-43m", "share_of_atoms": 0.089, "formation_energy_eV_per_atom": -0.258, "structure_is_from": "the Materials Project"}], "energy_above_that_mixture_meV_per_atom": 254}, "measured": ["Measured at 296 K: a = 9.249 Å, b = 22.791 Å, c = 7.111 Å and β = 123.82° (Acta Crystallographica E, 2008; COD 2217943). The relaxed volume is 6.0% smaller. In the measured cell, the relaxed fractional coordinates put every atom but H within 0.12 Å of its measured place, and every H within 0.26 Å. A measured place of H is often rough, above all where it was found with X-rays, which hardly see H and put it too near the atom that it is bonded to."], "notes_on_the_results": {"notes": ["DFT reaches this structure both by itself and after a learned potential has taken the relaxation's first steps. No distortion of lower symmetry was looked for, except any that an order of spins or orbitals brings, so the crystal may be unstable against one.", "Its volume ends 6% smaller than in the measured structure from which it began. The calculation leaves out thermal and zero-point expansion.", "The strongest bonds, judged by their lengths, form separate C₁₄H₁₀O₂NCl groups, and the shortest contact between those is H–O at 1.99 Å. Between atoms other than H it is O–N at 2.97 Å.", "No moments survive from a start with parallel spins.", "The band gap is indirect, from the zone-boundary point k = (0.5, 0.5, −0.5) to the zone-boundary point k = (0, 1, 0). The least direct gap lies at a point near k = (0.29, 1, −0.37). Here k is in the reciprocal axes of the conventional cell."]}, "run_times": {"relaxation_and_ground_state": ["The learned potential PET-MAD, first guess at the structure, which DFT may not use (56 atoms): 47 s on 4 vCPUs (AMD EPYC).", "r²SCAN+rVV10 single point, 2 runs (56 atoms, 15 k-points, spin-polarised): 15 to 22 s each on 16 vCPUs (AMD EPYC).", "r²SCAN+rVV10 relaxation, 3 runs (56 atoms): from 29 s (12 k-points, 12 steps) to 38 s (15 k-points, 13 steps) on 16 vCPUs, summing to 98 s.", "r²SCAN+rVV10 single point with band energies, 2 runs (56 atoms, 20 k-points): 31 s (bands at 63 k-points) and 46 s (bands at 51 k-points) on 16 vCPUs.", "Together these used 60 vCPU-minutes."]}}